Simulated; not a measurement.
{"formula": "Na2WO4", "space_group": "Fd-3m", "property": "the electronic and static permittivities, Born charges and optical vibrations at Γ", "method": {"name": "the dielectric response, starting from the crystal as relaxed in PBE+D3", "program": "our DFT code", "run_in": "PBE+D3", "as_run": ["Our DFT code calculated the response to a field and the vibrations at Γ by perturbation theory in PBE+D3, for the relaxed crystal."], "by_quantity": ["birefringence: PBE+D3, of the electrons alone, at long wavelengths; in size", "refractive index: PBE+D3, of the electrons alone, at long wavelengths"], "in_general": "Perturbation theory gives the electronic permittivity and, except in most magnets, the Born charges. Where it can't take the ground state's functional, another stands in. Harmonic vibrations give the ions' part. Against measurements, r²SCAN's electronic permittivity was typically 5% off (HSE06's 2%), at worst 31% high or 66% low, and the top frequency 3%. Across 120 crystals, r²SCAN's static permittivity was typically 4% off below 20, and 21% above. Our DFT code gives the electrons' response and force constants. A repeat uses VASP. Our own scripts take slopes where runs give only forces or Berry phases, impose symmetry and sum rules, find the modes, and apply Gonze and Lee's formulas."}, "notes": ["Our DFT code calculated the response to a field and the vibrations at Γ by perturbation theory in PBE+D3, for the relaxed crystal."], "structure": {"origin_choice": 2, "cell": {"a": 9.122}, "sites": [["Na", "16c", 0, 0, 0], ["W", "8b", 0.375, 0.375, 0.375], ["O", "32e", 0.2614, 0.2614, 0.2614]], "relaxed_in": "PBE+D3", "starting_structure": "a measured one from the Crystallography Open Database"}, "values": {"electronic_permittivity": 2.84, "static_permittivity": 5.9, "refractive_index": 1.685, "birefringence": 0, "lowest_optical_vibration_at_Γ_in_cm⁻¹": 93, "highest_vibration_at_Γ_without_the_longitudinal_shift_in_cm⁻¹": 917, "highest_vibration_at_Γ_with_the_longitudinal_shift_in_cm⁻¹": 917}, "notes_on_the_results": {"notes": ["Electronic permittivity ε∞, with the ions held: 2.84. Well below the gap and above the vibrations, the mean gives a refractive index of 1.685.", "Born charges in e, as means over directions: Na +1.24 (principal values +0.78, +1.48 and +1.48), W +3.18, O −1.42 (principal values −2.50, −0.88 and −0.88).", "Static permittivity, with the ions free and the cell held: 5.87. Of the 3.03 that the ions add to the mean, 1.11 comes from the vibration at 225 cm⁻¹ (kinetic energy 95% Na), 0.76 from that at 165 cm⁻¹ (80% Na and 16% W) and 0.71 from that at 292 cm⁻¹ (83% O). The polar vibrations' mean frequency, weighted by what each adds and taken over inverse squares, is 227 cm⁻¹.", "Optical vibrations at Γ, without the longitudinal shift, in cm⁻¹: 93 (×3), 124 (×3), 165* (×3), 171 (×3), 201 (×2), 225* (×3), 240 (×3), 281, 292* (×3), 308 (×2), 370 (×3), 378 (×2), 799 (×3), 814* (×3), 912, 917. Those marked * are infrared-active. The lowest one's kinetic energy is 82% W and 18% O, and the highest one's 100% O. With the field that a long polar wave brings, the polar vibrations reach 881 cm⁻¹ at most, so the highest frequency is still the 917 of one that isn't polar."]}, "run_times": {"this_calculation": ["Our DFT code, PBE+D3 DFPT Γ-point phonons, permittivity and Born charges with their ground state (14 atoms, 4×4×4 k-mesh): 55 s on 4 vCPUs (AMD EPYC)."]}}